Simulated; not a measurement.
{"formula": "Zn3V2O8", "space_group": "Cmce", "property": "phonon spectrum", "method": {"name": "harmonic phonons by finite displacements in r²SCAN", "program": "The DFT code for the forces and phonopy 4.13 for the interpolation, with our own scripts for the force constants and sums", "known_error": "In our tests of r²SCAN on insulators without moments, the highest optical frequency at Γ, without any longitudinal shift, was typically 1.3% from the measured one (91 crystals) and the entropy at 298 K 1.2% (62), with nine in ten within about 6 and 4%, but one soft polar mode was 30% too low."}, "notes": ["The force constants are from frozen waves at 6 distinct wavevectors, on a superlattice that is at least 12 Å across.", "The LO–TO splitting is from Born charges and ε∞ found by perturbation theory with r²SCAN.", "The optical frequencies at Γ are without the shift of the longitudinal modes.", "The sums over the modes are given whether or not the crystal survives to each temperature, and leave out anharmonicity and thermal expansion.", "An instability between the calculated wavevectors could be missed, as could a weak one to a uniform strain.", "The Debye temperature is that of a Debye spectrum with the same mean frequency, and can lie far from the usual one, which rests on the sound waves.", "The dispersion's lines are in the reciprocal axes of the conventional cell, and run from Γ up to the wave that doubles the primitive cell. A point with * is interpolated, which is least sure for the lowest branches, and can make a real mode imaginary. At ζ = 0 the longitudinal modes have their shift for that direction.", "Wavevectors q are in the reciprocal axes of the conventional cell. After ≡ comes the shortest equivalent one.", "The remaining notes are on the crystal's structure and ground state.", "In our tests on thirteen oxides of pentavalent V, the gap in r²SCAN was from 13% narrower than the measured one to 30% wider, and more often wider."], "values": {"has_imaginary_modes": false, "highest_frequency_cm-1": 930, "optical_frequencies_at_gamma_cm-1": [100, 104, 105, 108, 111, 116, 128, 129, 133, 141, 157, 157, 165, 165, 173, 176, 180, 190, 193, 200, 205, 212, 216, 235, 235, 235, 239, 255, 259, 260, 274, 277, 279, 288, 295, 299, 301, 310, 315, 320, 321, 325, 338, 339, 342, 358, 385, 386, 399, 401, 405, 414, 437, 438, 454, 456, 463, 464, 489, 652, 660, 672, 708, 782, 797, 798, 799, 805, 820, 822, 834, 848, 860, 864, 899], "highest_longitudinal_frequency_at_gamma_cm-1": 929, "frequencies_at_zone_boundary_cm-1": {"q = (0, 0, 1/2)": [65, 65, 69, 69, 102, 102, 109, 109, 121, 121, 122, 122, 145, 145, 158, 158, 160, 160, 186, 186, 190, 190, 219, 219, 225, 225, 236, 236, 247, 247, 256, 256, 260, 260, 280, 280, 289, 289, 299, 299, 308, 308, 317, 317, 346, 346, 354, 354, 357, 357, 399, 399, 408, 408, 425, 425, 444, 444, 457, 457, 477, 477, 666, 666, 718, 718, 791, 791, 811, 811, 813, 813, 825, 825, 859, 859, 907, 907], "q = (1, 0, 0) ≡ (0, 1, 0)": [74, 76, 84, 96, 97, 108, 108, 117, 120, 120, 131, 145, 148, 149, 149, 150, 157, 158, 176, 182, 182, 192, 201, 203, 203, 214, 231, 235, 236, 241, 250, 255, 255, 256, 288, 290, 290, 293, 311, 314, 315, 324, 329, 335, 345, 353, 359, 359, 366, 391, 394, 400, 403, 405, 412, 418, 429, 447, 458, 460, 478, 497, 643, 646, 667, 732, 774, 792, 793, 800, 813, 822, 828, 848, 853, 868, 883, 930], "q = (1, 0, 1/2) ≡ (0, 1, 1/2)": [81, 81, 88, 88, 97, 97, 105, 105, 125, 125, 126, 126, 137, 137, 163, 163, 173, 173, 179, 179, 187, 187, 200, 200, 219, 219, 228, 228, 237, 237, 252, 252, 256, 256, 272, 272, 288, 288, 320, 320, 323, 323, 342, 342, 345, 345, 350, 350, 374, 374, 392, 392, 397, 397, 432, 432, 447, 447, 467, 467, 482, 482, 656, 656, 685, 685, 780, 780, 783, 783, 821, 821, 837, 837, 858, 858, 915, 915], "q = (1/2, 1/2, 1/2)": [88, 88, 97, 97, 107, 107, 112, 112, 122, 122, 136, 136, 160, 160, 162, 162, 171, 171, 173, 173, 203, 203, 204, 204, 216, 216, 225, 225, 244, 244, 260, 260, 269, 269, 270, 270, 292, 292, 303, 303, 309, 309, 324, 324, 349, 349, 356, 356, 378, 378, 392, 392, 408, 408, 432, 432, 441, 441, 455, 455, 463, 463, 660, 660, 667, 667, 792, 792, 797, 797, 839, 839, 845, 845, 854, 854, 904, 904], "q = (1/2, 1/2, 0)": [88, 88, 99, 99, 110, 110, 119, 119, 126, 126, 136, 136, 152, 152, 157, 157, 164, 164, 182, 182, 199, 199, 203, 203, 217, 217, 231, 231, 243, 243, 253, 253, 263, 263, 282, 282, 290, 290, 299, 299, 318, 318, 330, 330, 348, 348, 356, 356, 378, 378, 392, 392, 407, 407, 433, 433, 444, 444, 450, 450, 455, 455, 653, 653, 679, 679, 772, 772, 811, 811, 844, 844, 845, 845, 857, 857, 904, 904]}, "dispersion_cm-1": {"(ζ, 0, 0)": {"ζ = 0": [0, 0, 0, 100, 104, 105, 108, 111, 116, 128, 129, 133, 141, 157, 162, 165, 165, 173, 176, 190, 193, 200, 205, 212, 216, 235, 235, 235, 239, 243, 255, 259, 260, 274, 277, 279, 288, 295, 299, 301, 315, 318, 320, 321, 325, 338, 339, 342, 366, 385, 386, 399, 401, 405, 429, 437, 438, 454, 456, 463, 464, 489, 652, 660, 672, 708, 782, 797, 798, 799, 820, 822, 834, 848, 860, 864, 899, 921], "ζ = 1/2*": [75, 93, 97, 103, 108, 110, 111, 118, 127, 128, 134, 142, 145, 155, 156, 159, 160, 177, 183, 191, 191, 199, 199, 202, 210, 218, 226, 239, 240, 246, 249, 254, 259, 273, 277, 284, 285, 296, 301, 303, 312, 323, 329, 331, 343, 353, 353, 364, 379, 380, 386, 393, 403, 409, 428, 439, 442, 446, 447, 453, 457, 458, 654, 660, 662, 682, 760, 786, 798, 827, 840, 843, 845, 847, 847, 861, 901, 908], "ζ = 1": [74, 76, 84, 96, 97, 108, 108, 117, 120, 120, 131, 145, 148, 149, 149, 150, 157, 158, 176, 182, 182, 192, 201, 203, 203, 214, 231, 235, 236, 241, 250, 255, 255, 256, 288, 290, 290, 293, 311, 314, 315, 324, 329, 335, 345, 353, 359, 359, 366, 391, 394, 400, 403, 405, 412, 418, 429, 447, 458, 460, 478, 497, 643, 646, 667, 732, 774, 792, 793, 800, 813, 822, 828, 848, 853, 868, 883, 930]}, "(0, ζ, 0)": {"ζ = 0": [0, 0, 0, 100, 104, 105, 108, 111, 116, 128, 129, 133, 141, 157, 157, 165, 165, 176, 178, 180, 190, 193, 205, 207, 212, 216, 235, 235, 239, 255, 259, 260, 274, 277, 279, 288, 288, 299, 301, 310, 313, 315, 320, 321, 328, 338, 339, 342, 358, 385, 386, 399, 401, 406, 414, 438, 439, 454, 456, 463, 464, 489, 652, 660, 708, 759, 782, 797, 798, 799, 805, 820, 822, 848, 860, 864, 871, 929], "ζ = 1/2*": [41, 47, 87, 97, 99, 100, 108, 120, 123, 125, 136, 138, 142, 143, 153, 158, 164, 164, 171, 181, 184, 198, 203, 208, 209, 223, 225, 232, 238, 248, 252, 254, 259, 276, 287, 289, 289, 293, 308, 311, 315, 318, 318, 333, 336, 340, 343, 359, 366, 391, 392, 395, 401, 404, 415, 426, 436, 448, 458, 462, 471, 493, 647, 653, 689, 745, 778, 791, 795, 800, 810, 824, 825, 849, 856, 866, 877, 930], "ζ = 1": [74, 76, 84, 96, 97, 108, 108, 117, 120, 120, 131, 145, 148, 149, 149, 150, 157, 158, 176, 182, 182, 192, 201, 203, 203, 214, 231, 235, 236, 241, 250, 255, 255, 256, 288, 290, 290, 293, 311, 314, 315, 324, 329, 335, 345, 353, 359, 359, 366, 391, 394, 400, 403, 405, 412, 418, 429, 447, 458, 460, 478, 497, 643, 646, 667, 732, 774, 792, 793, 800, 813, 822, 828, 848, 853, 868, 883, 930]}, "(0, 0, ζ)": {"ζ = 0": [0, 0, 0, 100, 104, 105, 108, 111, 116, 128, 129, 133, 141, 157, 157, 165, 165, 173, 176, 180, 190, 194, 200, 205, 216, 235, 235, 235, 239, 255, 255, 259, 263, 274, 277, 279, 288, 295, 299, 301, 310, 315, 320, 321, 325, 339, 342, 358, 362, 385, 386, 399, 401, 405, 414, 437, 438, 454, 456, 463, 464, 489, 652, 672, 708, 728, 782, 797, 799, 805, 820, 821, 822, 834, 860, 864, 899, 912], "ζ = 1/4*": [35, 37, 63, 90, 94, 102, 106, 110, 119, 119, 124, 142, 145, 149, 151, 162, 166, 171, 179, 181, 191, 200, 204, 210, 221, 223, 240, 242, 242, 248, 253, 255, 261, 275, 276, 282, 285, 294, 298, 303, 309, 310, 318, 318, 329, 351, 351, 351, 357, 374, 393, 399, 405, 410, 412, 434, 443, 450, 452, 463, 467, 486, 657, 671, 711, 725, 784, 797, 801, 808, 818, 820, 822, 831, 859, 861, 902, 911], "ζ = 1/2": [65, 65, 69, 69, 102, 102, 109, 109, 121, 121, 122, 122, 145, 145, 158, 158, 160, 160, 186, 186, 190, 190, 219, 219, 225, 225, 236, 236, 247, 247, 256, 256, 260, 260, 280, 280, 289, 289, 299, 299, 308, 308, 317, 317, 346, 346, 354, 354, 357, 357, 399, 399, 408, 408, 425, 425, 444, 444, 457, 457, 477, 477, 666, 666, 718, 718, 791, 791, 811, 811, 813, 813, 825, 825, 859, 859, 907, 907]}}, "density_of_states": {"bin_width_cm-1": 50, "percent_of_modes": [0, 5, 12, 11, 10, 11, 10, 8, 8, 5, 0, 0, 0, 4, 1, 4, 7, 3, 2]}, "mean_frequency_cm-1": 371, "mean_frequency_by_element_cm-1": {"Zn": 167, "V": 411, "O": 437}, "debye_temperature_of_the_mean_frequency_K": 711, "widest_gap_cm-1": 145, "branch_groups": [{"branches": 62, "range_cm-1": [0, 497], "kinetic_energy_percent": {"O": 58, "Zn": 29, "V": 13}}, {"branches": 16, "range_cm-1": [642, 930], "kinetic_energy_percent": {"O": 74, "V": 26}}], "zero_point_energy_meV_per_atom": 68.9, "vibrational_free_energy_meV_per_atom": {"50 K": 69, "100 K": 67, "200 K": 58, "298 K": 42, "600 K": -45, "1000 K": -214}, "vibrational_entropy_J_per_K_mol_atoms": {"50 K": 1.1, "100 K": 4.7, "200 K": 12.8, "298 K": 19.6, "600 K": 34.4, "1000 K": 46.5}, "isochoric_heat_capacity_J_per_K_mol_atoms": {"50 K": 2.8, "100 K": 8.2, "200 K": 15.2, "298 K": 18.8, "600 K": 22.9, "1000 K": 24.1}, "isochoric_specific_heat_at_298_K_J_per_g_K": 0.575, "mean_on_site_force_constant_N_per_m": {"Zn": 134, "V": 743, "O": 229}, "rms_displacement_along_one_axis_at_298_K_Å": {"Zn": 0.085, "V": 0.067, "O": 0.086}, "rms_displacement_along_one_axis_at_0_K_Å": {"Zn": 0.043, "V": 0.037, "O": 0.057}, "rms_displacement_by_axis_at_298_K_Å": {"Zn": {"a": 0.08, "b": 0.093, "c": 0.081}, "V": {"a": 0.071, "b": 0.063, "c": 0.065}, "O": {"a": 0.087, "b": 0.085, "c": 0.085}}}, "structure": {"cell": {"a": 6.052, "b": 11.54, "c": 8.243}, "sites": [["Zn", "4a", 0, 0, 0], ["Zn", "8e", 0.25, 0.1361, 0.25], ["V", "8f", 0, 0.1223, 0.6202], ["O", "8f", 0, 0.0006, 0.7547], ["O", "8f", 0, 0.2501, 0.2277], ["O", "16g", 0.2284, 0.1183, 0.5011]], "relaxed_in": "r²SCAN", "starting_structure": "a calculated one from the Materials Project"}, "ground_state": {"method": "r²SCAN", "program": "dft", "energy_above_hull_meV_per_atom": 0, "magnetic_order": "none"}, "notes_on_the_results": {"notes": ["The zone's boundary is listed only where a wave doubles the cell. The softest mode there has 59% of its kinetic energy on Zn, 23% on O and 18% on V, and moves the atoms mostly along b. Zn moves furthest."]}, "run_times": {"this_property": ["r²SCAN single point, 106 runs: from 10 s (26 atoms, 64 k-points) to 36 s (52 atoms, 32 k-points) on 16 vCPUs (AMD EPYC), summing to 45 min.", "r²SCAN DFPT permittivity and Born charges with their ground state (26 atoms, 45 k-points, further k-points of its own for the field's response): 76 s on 4 vCPUs (Intel Xeon Platinum 8259CL).", "phonopy, phonon spectrum and thermal properties from given force constants (26 atoms): 6 s on 4 vCPUs (AMD EPYC).", "phonopy, phonon density of states from given force constants (26 atoms): 4 s on 4 vCPUs (AMD EPYC).", "phonopy, phonon dispersion from given force constants (26 atoms): 2 s on 4 vCPUs (AMD EPYC).", "Together these used 12 vCPU-hours."]}}